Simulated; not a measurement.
{"series": "Guests put into the same voids of amorphous NbN, in which only the guest changes", "guest": "V", "host": "amorphous NbN", "what": "One extra V atom, put in turn into each cell's roomiest void and the roomiest that lies 4.5 Å or more from that, and the lowest way that was found out of the place in which it comes to rest. That can be the site of a host atom, which it has pushed away. These are single hops, often uphill or with neighbours moving too, and not a path across the film.", "method": "Plane-wave PAW DFT in our DFT code, in neutral cells at the host's own lattice, with a Gaussian smearing of 0.1 eV and no vibrational terms. r²SCAN relaxed the atoms to about 0.025 eV/Å, and ran climbing-image elastic bands to 0.06, at the one k-point (¼, ¼, ¼) and without the program's default test that a top has only one unstable direction. Its energies are single points with a search for lower electronic states, on a shifted 2×2×2 mesh, with a smooth cutoff centred on 510 eV, and are extrapolated to no smearing. PBEsol and RPBE have the same structures, scaled to the host's volume in that functional, with no relaxation or search of their own, so a very low barrier can come out negative. They start from r²SCAN's state, or for a foreign guest from V to Ni afresh, with a moment on it.", "search": "The learned potential PET-MAD-S 1.6 let the guest fall, up to six times, to any lower state that it found within 2 Å or behind a barrier under 0.3 eV. It then pulled it in up to 16 directions until it rested in a well 2 Å or more away, and relaxed up to six of those paths. r²SCAN ran up to four of the lowest. From r²SCAN's start, another learned potential then made bands to up to 32 points around the guest, and r²SCAN ran up to three of the lowest. Where r²SCAN met a lower start, both searches proposed again from there, for up to six rounds in all. r²SCAN's lowest band from the last start that moves the guest 1.8 Å or more is given, with any that ends in a well preferred.", "definitions": "The solution energy is the cell's with the guest, less the host's and that of an atom of the guest's element. Where the host relaxed to a lower state once the guest was taken out, that state is the reference (host_settled_by_eV). The barrier is the path's top over its start, and the top over the element is the sum of those two. Any settling of the glass along the path counts in its top and end. An element's reference is its crystal, relaxed in each functional: body-centred cubic V. A rate is (kT/h) exp(−barrier/kT), with that prefactor assumed, for a guest that is already at the start. It ignores the hop back, and so is no rate of diffusion. Neighbours lie within 0.45 Å of the sum of the two covalent radii. Charges and volumes are Bader's, and are null where the program warned of unstable basins at or beside the guest, and for Be, whose charges proved erratic. Moments are Hirshfeld's, and in a host that is otherwise no magnet a small one on the cell alone may be an artefact. atoms_near lists those within 3.6 Å of the guest, by their x, y and z from it in Å. band is at the one k-point, and gives each image's distance of the guest from its start in Å, and its energy in eV. Of the other bands, an unfinished one was usually stopped as too high, so its top is no saddle, and one to no well ends under 0.05 eV below its top. band's_warnings are the program's own codes. estimated_change_at_a_relaxed_volume_eV comes from the pressures and the bulk modulus, and isn't included in any value.", "lab_check": "This missed its check. It rests on three loose measurements of Cu's activation energy, with a mark of 25% on average. The last probably includes the energy of solution, and our mean top over the element is 58% under it. We found no value that we could use for amorphous Ta–N, Ta–Si–N, Ti–Si–N, W–N or a carbide. In 32 scored cases in metallic glasses the same barrier was on average 53% off, and too low in all. So these single hops' barriers and rates shouldn't be taken for those of long-range diffusion. No solution energy was checked.", "known_errors": "Sites differ, so in nitrides and carbides a case's mean solution energy has a standard error of about 0.24 eV (34% of its typical size), and its mean barrier one of 0.23 eV (18%). In other hosts those are 0.16 eV (26%) and 0.18 eV (16%). A missed path leaves a barrier too high, and a missed site leaves a solution energy too high and usually its barrier too low. A settling of the glass that no run exposed counts as binding, and leaves a solution energy too low. The later rounds of the search lowered the first round's top by over 0.1 eV in 161 of 791 voids. In 5% of hops the motion across the top is chiefly the host's, so the barrier of the guest's own step may differ. In 15 cases, a search twice as hard from another seed moved 90 solution energies by a mean of 0.24 eV (31% of their mean size): 22 down and 14 up by over 0.1 eV, and at worst by 2.0. It moved 88 barriers by a mean of 0.29 eV (22% of their mean size): 22 down and 24 up by over 0.1 eV, and at worst by 2.5. It moved those 15 cases' mean barriers by a mean of 0.16 eV (12% of their mean size). Going from the one k-point to the mesh moved 1309 barriers of voids and vacancies by a mean of 0.05 eV (5% of their mean size), and a 3×3×3 mesh then moved 16 voids' barriers by a mean of 0.02 eV (1% of their mean size). VASP's r²SCAN, on the same structures, differed from 23 barriers by a mean of 0.005 eV (0.5% of their mean size). The test of a top's order left 13 voids' barriers unchanged, 12 of them in metallic glasses. Three more, in trial cells of nitrides, gave no comparison, as the repeat found a lower start. No larger cell was tried.", "the_host": {"cells": "3 periodic cells with no surface, chosen from four or five for a low energy and no strong Bragg peak, though so small a cell can be partly ordered or demixed. Learned potentials quenched them from the melt (NEP89, under 1 GPa, at about 100 K/ps; PET-MAD-S 1.6 at about 200 K/ps), with springs to keep hot anions from pairing. The learned PET-MAD-S 1.6 annealed each briefly and kept whichever of 500 or more local disturbances, swaps of unlike atoms among them, lowered it, and r²SCAN relaxed it to about zero stress. Such a glass can still settle further, and a deposited film can be more porous, less pure or crystalline.", "atoms_in_a_cell": {"N": 56, "Nb": 56}, "in_r²SCAN_without_spin": {"density_g_cm3": 7.47, "one_cell's_rough_bulk_modulus_GPa": 240, "states_at_the_Fermi_level_per_eV_and_atom": 0.36, "mean_Bader_charges_e": {"N": -1.64, "Nb": 1.64}}}, "over_the_voids": {"top_over_the_element_eV": {"count": 6, "mean": {"r²SCAN": 1.2, "PBEsol": 1.03}, "r²SCAN's_standard_error": 0.21, "methods'_agreement_beyond_0.05_eV": {"on_each_member's_sign": {"agree": 6, "disagree": 0}, "on_each_pair's_order": {"agree": 12, "disagree": 2, "too_close_to_tell": 1}}}}, "voids": [{"cell": 1, "top_over_the_element_eV": {"r²SCAN": 1.25, "PBEsol": 0.9, "RPBE": 1.37}, "in_r²SCAN": {"start's_distance_from_the_void_Å": 0.4, "at_the_start": {"neighbours": {"N": {"count": 5, "shortest_Å": 1.96, "mean_Å": 2.18}, "Nb": {"count": 10, "shortest_Å": 2.68, "mean_Å": 2.94}}, "charge_e": 1.08, "volume_Å³": 9.7, "moment_μB": 0.0}, "host_atoms_displaced_over_1_Å_at_the_start": {}, "rise_in_the_cell's_pressure_on_insertion_GPa": 0.44, "estimated_change_at_a_relaxed_volume_eV": {"solution_energy": 0.0, "barrier": -0.03}, "at_the_top": {"neighbours": {"N": {"count": 4, "shortest_Å": 1.85, "mean_Å": 2.07}, "Nb": {"count": 9, "shortest_Å": 2.51, "mean_Å": 3.12}}, "charge_e": 1.37, "volume_Å³": 10.3, "moment_μB": 0.5, "cell's_moment_μB": 0.4, "moment's_size_in_each_method_μB": {"r²SCAN": 0.5, "PBEsol": 0.0, "RPBE": 0.0}}, "moving_most_across_the_top": "the guest", "at_the_end": {"neighbours": {"N": {"count": 5, "shortest_Å": 1.9, "mean_Å": 2.08}, "Nb": {"count": 7, "shortest_Å": 2.5, "mean_Å": 2.85}}, "charge_e": 1.32, "volume_Å³": 9.4, "moment_μB": 0.1, "cell's_moment_μB": 0.1}, "jump_Å": 2.41, "neighbours_left_behind": 9, "other_atoms_that_moved_over_1_Å": ["Nb 1.7", "N 1.3"], "band": [[0.0, 0.0], [0.1, 0.11], [0.2, 0.58], [0.2, 1.21], [0.6], [1.2, 2.09], [1.7, 2.3], [2.1, 1.98], [2.4, 1.91]], "other_bands'_tops_eV": ["2.59", "4.08 (unfinished)", "4.83 (unfinished)"], "moved_with_spin": true, "rise_in_the_cell's_pressure_from_start_to_top_GPa": 0.95}}, {"cell": 1, "doubts": ["Some of these results are doubtful; see the notes after them."], "in_r²SCAN": {"start's_distance_from_the_void_Å": 0.4, "at_the_start": {"neighbours": {"N": {"count": 5, "shortest_Å": 1.92, "mean_Å": 2.09}, "Nb": {"count": 10, "shortest_Å": 2.73, "mean_Å": 2.95}}, "charge_e": 1.25, "volume_Å³": 9.0, "moment_μB": 0.0}, "host_atoms_displaced_over_1_Å_at_the_start": {}, "rise_in_the_cell's_pressure_on_insertion_GPa": 1.1, "estimated_change_at_a_relaxed_volume_eV": {"solution_energy": -0.02, "barrier": -0.09}, "at_the_top": {"neighbours": {"N": {"count": 4, "shortest_Å": 1.96, "mean_Å": 2.13}, "Nb": {"count": 7, "shortest_Å": 2.43, "mean_Å": 2.98}}, "charge_e": 1.29, "volume_Å³": 10.5, "moment_μB": 1.4, "cell's_moment_μB": 1.6, "moment's_size_in_each_method_μB": {"r²SCAN": 1.4, "PBEsol": 0.0, "RPBE": 0.6}}, "moving_most_across_the_top": "the guest", "at_the_end": {"neighbours": {"N": {"count": 6, "shortest_Å": 2.03, "mean_Å": 2.18}, "Nb": {"count": 7, "shortest_Å": 2.56, "mean_Å": 2.95}}, "charge_e": 1.52, "volume_Å³": 8.8, "moment_μB": 1.4, "cell's_moment_μB": 1.2, "moment's_size_in_each_method_μB": {"r²SCAN": 1.4, "PBEsol": 0.0, "RPBE": 0.8}}, "jump_Å": 2.76, "neighbours_left_behind": 8, "other_atoms_that_moved_over_1_Å": ["Nb 2.6"], "band": [[0.0, 0.0], [0.1, 0.94], [0.0, 1.89], [0.1, 1.4], [0.1, 0.85], [0.7, 2.32], [1.7, 2.85], [2.5, 2.3], [3.4, 1.7], [3.3, 1.01], [2.8, 1.11]], "band's_warnings": ["neb_end_point"], "other_bands'_tops_eV": ["3.60", "4.20 (unfinished)", "4.22 (unfinished)", "4.32 (unfinished)"], "moved_with_spin": false, "rise_in_the_cell's_pressure_from_start_to_top_GPa": 1.37}, "notes_on_the_results": {"doubts": ["The single points' electronic states put r²SCAN's barrier about 0.1 eV lower than those in which the atoms were moved."]}}, {"cell": 2, "doubts": ["Some of these results are doubtful; see the notes after them."], "host_settled_by_eV": {"r²SCAN": 0.34}, "in_r²SCAN": {"start's_distance_from_the_void_Å": 0.1, "at_the_start": {"neighbours": {"N": {"count": 6, "shortest_Å": 2.16, "mean_Å": 2.25}, "Nb": {"count": 9, "shortest_Å": 2.79, "mean_Å": 3.09}}, "charge_e": 1.45, "volume_Å³": 9.5, "moment_μB": 1.8, "cell's_moment_μB": 1.8, "moment's_size_in_each_method_μB": {"r²SCAN": 1.8, "PBEsol": 0.7, "RPBE": 1.3}}, "host_atoms_displaced_over_1_Å_at_the_start": {}, "rise_in_the_cell's_pressure_on_insertion_GPa": -0.1, "estimated_change_at_a_relaxed_volume_eV": {"solution_energy": 0.0, "barrier": -0.02}, "at_the_top": {"neighbours": {"N": {"count": 3, "shortest_Å": 1.86, "mean_Å": 1.93}, "Nb": {"count": 7, "shortest_Å": 2.64, "mean_Å": 3.0}}, "charge_e": 1.24, "volume_Å³": 11.2, "moment_μB": 1.0, "cell's_moment_μB": 0.9, "moment's_size_in_each_method_μB": {"r²SCAN": 1.0, "PBEsol": 0.0, "RPBE": 0.5}}, "moving_most_across_the_top": "the guest", "at_the_end": {"neighbours": {"N": {"count": 2, "shortest_Å": 1.9, "mean_Å": 1.91}, "Nb": {"count": 9, "shortest_Å": 2.55, "mean_Å": 2.93}}, "charge_e": 0.76, "volume_Å³": 11.7, "moment_μB": 0.0}, "jump_Å": 2.34, "neighbours_left_behind": 9, "other_atoms_that_moved_over_1_Å": ["Nb 1.8"], "band": [[0.0, 0.0], [0.2, 0.32], [0.4, 0.26], [0.3, 0.51], [0.3, 0.48], [0.4, 0.32], [0.5, 0.67], [1.2, 1.13], [1.9, 0.52], [2.3, 0.68], [2.3, 0.75]], "band's_warnings": ["neb_end_point"], "other_bands'_tops_eV": ["1.25", "1.83 (unfinished)", "2.02 (unfinished)", "2.09 (unfinished)", "2.51 (unfinished)", "2.59 (unfinished)"], "moved_with_spin": true, "rise_in_the_cell's_pressure_from_start_to_top_GPa": 0.77}, "notes_on_the_results": {"doubts": ["The host settled by 0.3 eV around this guest, so its cell is no longer quite the one that other guests met."]}}, {"cell": 2, "doubts": ["Some of these results are doubtful; see the notes after them."], "top_over_the_element_eV": {"r²SCAN": 0.89, "PBEsol": 0.97, "RPBE": 0.87}, "host_settled_by_eV": {"r²SCAN": 0.33}, "in_r²SCAN": {"start's_distance_from_the_void_Å": 0.4, "at_the_start": {"neighbours": {"N": {"count": 4, "shortest_Å": 2.01, "mean_Å": 2.11}, "Nb": {"count": 10, "shortest_Å": 2.53, "mean_Å": 2.92}}, "charge_e": 0.88, "volume_Å³": 10.5, "moment_μB": 0.0}, "host_atoms_displaced_over_1_Å_at_the_start": {"N": 1}, "rise_in_the_cell's_pressure_on_insertion_GPa": 0.52, "estimated_change_at_a_relaxed_volume_eV": {"solution_energy": 0.03, "barrier": 0.01}, "at_the_top": {"neighbours": {"N": {"count": 3, "shortest_Å": 2.0, "mean_Å": 2.09}, "Nb": {"count": 11, "shortest_Å": 2.71, "mean_Å": 3.04}}, "charge_e": 0.76, "volume_Å³": 12.6, "moment_μB": 0.0}, "moving_most_across_the_top": "Nb, 3.3 Å from the guest", "at_the_end": {"neighbours": {"N": {"count": 3, "shortest_Å": 2.02, "mean_Å": 2.06}, "Nb": {"count": 10, "shortest_Å": 2.67, "mean_Å": 3.09}}, "charge_e": 0.98, "volume_Å³": 12.0, "moment_μB": 0.8, "cell's_moment_μB": 0.6, "moment's_size_in_each_method_μB": {"r²SCAN": 0.8, "PBEsol": 0.0, "RPBE": 0.0}}, "jump_Å": 2.12, "neighbours_left_behind": 8, "other_atoms_that_moved_over_1_Å": ["Nb 2.5", "N 1.4", "N 1.0"], "band": [[0.0, 0.0], [0.3, 0.11], [0.1, 0.32], [0.4, 0.57], [0.7, 0.81], [0.7, 1.64], [0.7, 0.44], [0.7, -0.2], [1.0, -0.02], [1.8, 0.19], [2.1, -0.14]], "band's_warnings": ["neb_end_point"], "other_bands'_tops_eV": ["2.94 (unfinished)", "2.94 (unfinished)", "2.97 (unfinished)", "2.97 (unfinished)"], "moved_with_spin": true, "rise_in_the_cell's_pressure_from_start_to_top_GPa": 2.81}, "notes_on_the_results": {"doubts": ["The motion across the top is chiefly that of other atoms, so the barrier of the hopping atom's own step may differ.", "The host settled by 0.3 eV around this guest, so its cell is no longer quite the one that other guests met."]}}, {"cell": 3, "in_r²SCAN": {"start's_distance_from_the_void_Å": 1.3, "at_the_start": {"neighbours": {"N": {"count": 5, "shortest_Å": 2.01, "mean_Å": 2.13}, "Nb": {"count": 8, "shortest_Å": 2.4, "mean_Å": 2.93}}, "charge_e": 1.28, "volume_Å³": 9.4, "moment_μB": 0.6, "cell's_moment_μB": 0.4, "moment's_size_in_each_method_μB": {"r²SCAN": 0.6, "PBEsol": 0.0, "RPBE": 0.0}}, "host_atoms_displaced_over_1_Å_at_the_start": {}, "rise_in_the_cell's_pressure_on_insertion_GPa": 0.83, "estimated_change_at_a_relaxed_volume_eV": {"solution_energy": -0.02, "barrier": -0.03}, "at_the_top": {"neighbours": {"N": {"count": 4, "shortest_Å": 1.9, "mean_Å": 2.13}, "Nb": {"count": 7, "shortest_Å": 2.63, "mean_Å": 2.92}}, "charge_e": 1.18, "volume_Å³": 11.2, "moment_μB": 1.2, "cell's_moment_μB": 1.2, "moment's_size_in_each_method_μB": {"r²SCAN": 1.2, "PBEsol": 0.0, "RPBE": 0.8}, "atoms_near": "N 0.43 1.84 0.22; N 0.29 -1.79 -0.83; N -0.67 -0.60 1.84; N 1.98 0.06 1.65; Nb 0.14 1.29 2.28; Nb -0.87 -2.37 0.83; Nb 1.75 -0.60 -1.94; N 0.00 0.28 -2.86; Nb -1.44 2.49 -0.22; Nb -2.62 0.24 1.45; Nb 2.44 1.90 0.38; N -2.94 -1.47 0.35; N 2.62 1.32 -1.65; N -1.81 2.21 1.97; Nb 1.29 -1.60 2.79; N 3.17 -1.43 -0.50; N -0.77 2.76 -2.17"}, "moving_most_across_the_top": "the guest", "at_the_end": {"neighbours": {"N": {"count": 5, "shortest_Å": 1.88, "mean_Å": 2.08}, "Nb": {"count": 7, "shortest_Å": 2.58, "mean_Å": 2.82}}, "charge_e": 1.35, "volume_Å³": 8.6, "moment_μB": 0.0}, "jump_Å": 3.45, "neighbours_left_behind": 11, "other_atoms_that_moved_over_1_Å": ["Nb 1.3"], "band": [[0.0, 0.0], [0.6, 0.73], [1.4, 0.37], [1.4, 0.16], [1.3, 0.64], [1.3, 0.54], [1.5, 1.05], [2.2], [2.9, 1.18], [3.3, 0.91], [3.5, 0.71]], "other_bands'_tops_eV": ["1.90 (unfinished)", "1.92 (unfinished)", "1.93 (unfinished)", "2.50 (unfinished)", "2.63 (unfinished)"], "proposed_paths_that_gave_no_band": 1, "moved_with_spin": true, "rise_in_the_cell's_pressure_from_start_to_top_GPa": 0.65}}, {"cell": 3, "top_over_the_element_eV": {"PBEsol": 1.29, "RPBE": 1.27}, "in_r²SCAN": {"start's_distance_from_the_void_Å": 0.1, "at_the_start": {"neighbours": {"N": {"count": 5, "shortest_Å": 1.92, "mean_Å": 2.18}, "Nb": {"count": 10, "shortest_Å": 2.62, "mean_Å": 2.91}}, "charge_e": 1.03, "volume_Å³": 9.5, "moment_μB": 0.0}, "host_atoms_displaced_over_1_Å_at_the_start": {}, "rise_in_the_cell's_pressure_on_insertion_GPa": 0.92, "estimated_change_at_a_relaxed_volume_eV": {"solution_energy": -0.02, "barrier": -0.13}, "at_the_top": {"neighbours": {"N": {"count": 2, "shortest_Å": 1.86, "mean_Å": 1.88}, "Nb": {"count": 8, "shortest_Å": 2.46, "mean_Å": 2.94}}, "charge_e": 0.79, "volume_Å³": 12.4, "moment_μB": 0.9, "cell's_moment_μB": 0.8, "moment's_size_in_each_method_μB": {"r²SCAN": 0.9, "PBEsol": 0.0, "RPBE": 0.2}, "atoms_near": "N -0.36 1.25 -1.33; N -1.47 -1.20 -0.07; Nb 2.46 -0.15 0.13; Nb -0.72 -1.24 2.13; Nb -1.54 -0.61 -2.16; Nb 0.85 2.62 -0.22; N 2.06 -0.39 -1.86; Nb 1.16 1.37 2.41; Nb 0.94 1.00 -2.91; Nb -3.18 -0.03 0.51; N -0.23 2.84 1.79; N 2.56 2.02 0.85; N -2.92 0.97 -1.49; N 2.70 -2.13 0.26; N 0.07 -1.03 -3.40; N 0.24 -0.18 3.54; Nb 1.06 -3.39 0.43"}, "moving_most_across_the_top": "the guest", "at_the_end": {"neighbours": {"N": {"count": 4, "shortest_Å": 1.94, "mean_Å": 2.01}, "Nb": {"count": 9, "shortest_Å": 2.42, "mean_Å": 2.93}}, "charge_e": 1.12, "volume_Å³": 9.4, "moment_μB": 0.0}, "jump_Å": 2.88, "neighbours_left_behind": 10, "other_atoms_that_moved_over_1_Å": ["N 1.0"], "band": [[0.0, 0.0], [0.1, 0.41], [0.9, 0.8], [1.5], [2.1, 0.48], [2.1, 0.46], [2.6, 0.42], [2.7, 0.14], [2.8, -0.39], [2.9, -0.26], [2.9, -0.19]], "band's_warnings": ["neb_end_point"], "other_bands'_tops_eV": ["1.26", "1.26", "1.82 (unfinished)", "2.11 (unfinished)"], "moved_with_spin": false, "rise_in_the_cell's_pressure_from_start_to_top_GPa": 1.92}}], "run_times": ["a search for paths on the learned potential PET-MAD-S 1.6 (113 atoms): 3,773 s on 16 vCPUs (AMD EPYC).", "r²SCAN relaxations and elastic bands in our DFT code, for a guest in a void, 14 runs (113 atoms): 56 to 234 s each on one H100.", "searches for saddles and their ends with a learned potential, and not DFT, 7 runs (113 atoms): 67 to 161 s each on one shared H100.", "searches for lower electronic states, and single points in r²SCAN, PBEsol and RPBE, in our DFT code, 8 runs (112 to 113 atoms): 31 to 99 s each on one H100.", "a search for paths on the learned potential PET-MAD-S 1.6 (113 atoms): 1,393 s on 4 vCPUs (Intel Xeon).", "r²SCAN relaxation of an element's crystal in our DFT code (1 atoms): 10 s on 8 vCPUs (AMD EPYC).", "PBEsol relaxation of an element's crystal in our DFT code (1 atoms): 8 s on 8 vCPUs (AMD EPYC).", "RPBE relaxation of an element's crystal in our DFT code (1 atoms): 8 s on 8 vCPUs (AMD EPYC).", "searches for lower electronic states, and single points in r²SCAN, PBEsol and RPBE, in our DFT code, 3 runs (112 atoms): 28 to 33 s each on one H200."]}